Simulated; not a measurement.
{"formula": "CuTa2O6", "space_group": "P4_2/mnm", "property": "pair of antisites", "of": {"defect": "Cu and Ta on each other's sites", "charge": 0}, "method": {"name": "r²SCAN supercell, relaxed in a fixed cell", "program": "dft", "known_error": "It wasn't checked against measurement; in seven tests a larger cell changed it by up to 0.34 eV, and may change it by more where the two atoms aren't neighbours or leave their sites."}, "notes": ["Only the neutral defect was calculated, though in a crystal with a gap a charged one may cost less.", "The values leave out spin–orbit coupling.", "The remaining notes are on the crystal's structure and ground state.", "A real form can lie above another if it is made at high pressure or temperature. DFT can also misrank two forms, as r²SCAN puts rutile above anatase, and hcp Co above bcc.", "r²SCAN can choose the wrong magnetic order, or give one to a crystal that really has none."], "caution": "The crystal's structure or ground state is in some doubt; see the notes after the results.", "values": {"energy_to_exchange_two_nearby_atoms_eV": null}, "structure": {"cell": {"a": 4.696, "c": 9.267}, "sites": [["Cu", "2a", 0, 0, 0], ["Ta", "4e", 0, 0, 0.3316], ["O", "4f", 0.3054, 0.3054, 0], ["O", "8j", 0.2952, 0.2952, 0.3212]], "relaxed_in": "r²SCAN", "starting_structure": "a calculated one from the Materials Project"}, "ground_state": {"method": "r²SCAN", "program": "dft", "energy_above_hull_meV_per_atom": 43, "magnetic_order": "antiferromagnetic"}, "notes_on_the_results": {"notes": ["Its energy isn't settled. The crystal itself has a lower form, into which the defect lets it relax. With both atoms back on their own sites, the supercell of 108 atoms relaxes to 11 meV per atom under the crystal, or 1.23 eV in all. There O has moved furthest, by 0.23 Å, and to within 0.1 Å the space group is P1. In a supercell of 108 atoms that repeats every 10.4 Å, the calculation gave 0.52 eV for the exchange of Cu–Ta (3.07 Å). The swap is set against the supercell relaxed without it, which lies 1.23 eV under the undistorted crystal. A lone swap's energy in this crystal may be very different, so nothing here counts as a value. A learned potential (PET-OMat) finds the crystal itself ready to distort, as DFT does, so DFT started from the undistorted crystal. Other minima weren't looked for, and one may be lower.", "The remaining notes are on the crystal's structure and ground state.", "Another structure of this formula, one from OQMD in space group Pmmm, lies 41 meV per atom below the crystal.", "Without a U, the gap in r²SCAN of a compound with moments on an open d shell can be several times too narrow."]}, "run_times": {"this_property": ["The learned potential PET-OMat, relaxations of a supercell with an antisite pair (108 atoms, 1 defect position): 42 s on 16 vCPUs (AMD EPYC).", "r²SCAN relaxation in a fixed cell, 2 runs (108 atoms, 12 k-points, spin-polarised): 6.1 min (9 steps) and 8.8 min (11 steps) on 16 vCPUs (AMD EPYC).", "r²SCAN single point, 7 runs (spin-polarised): from 23 s (36 atoms, 36 k-points) to 6.7 min (108 atoms, 45 k-points) on 16 vCPUs (AMD EPYC), summing to 22 min.", "Together these used 9.9 vCPU-hours.", "Its runs, timed or not, include those on the perfect crystal."]}}